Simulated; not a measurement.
{"formula": "AlN", "space_group": "P6_3mc", "property": "an insulator's gap by self-consistent GW, the same whatever the starting functional", "method": {"name": "QSGW, starting from the crystal as relaxed in r²SCAN", "program": "VASP 6.6.1; our DFT code", "as_run": ["QSGW, by VASP on top of our DFT code's G₀W₀, on the structure that r²SCAN relaxed in our DFT code, without spin–orbit coupling or phonons. Starting from HSE06, the levels and orbitals are iterated in both G and the screening."], "by_quantity": ["band gap, least direct gap: QSGW"], "in_general": "Quasiparticle self-consistent GW iterates the levels and orbitals until they reproduce themselves, so it doesn't depend on the starting functional. Its screening lacks the attraction between electrons and holes and is too weak, so its gaps were 0.55 eV wider than measured ones on average over 154 crystals (Großmann and colleagues, 2025). Spin–orbit coupling and phonons, which both narrow gaps, are left out. Our DFT code calculates the first step and VASP the further cycles. Our own scripts extrapolate the first step in plane waves and k-points, add the cycles' change, corrected for their coarse mesh, and interpolate onto denser bands."}, "notes": ["QSGW, by VASP on top of our DFT code's G₀W₀, on the structure that r²SCAN relaxed in our DFT code, without spin–orbit coupling or phonons. Starting from HSE06, the levels and orbitals are iterated in both G and the screening."], "values": {"band_gap_by_QSGW_in_eV": 7.22, "least_direct_gap_by_QSGW_in_eV": 7.22}, "structure": {"cell": {"a": 3.107, "c": 4.978}, "sites": [["Al", "2b", "1/3", "2/3", 0], ["N", "2b", "1/3", "2/3", 0.3816]], "relaxed_in": "r²SCAN", "starting_structure": "a measured one from the Crystallography Open Database"}, "notes_on_the_results": {"notes": ["Band gap by QSGW: 7.22 eV, direct, at Γ.", "Between the two edge states HSE06 gives a gap of 5.60 eV, one step of GW from it gives 6.65 and QSGW gives 7.22."], "on_the_method": {"caveats": ["The numerical error is about ±0.09 eV, its largest part from the first step's extrapolations."], "uncertainty_of_the_calculation": {"band gap": "0.09 eV"}}}, "run_times": {"this_calculation": ["Our DFT code, G₀W₀@HSE06 quasiparticle energies with their ground state, 2 runs (4 atoms, 102 bands, 100 eV screening cutoff): 53 s (144 k-points) and 96 s (75 k-points) on 4 vCPUs (Intel Xeon).", "Our DFT code, G₀W₀@r²SCAN quasiparticle energies with their ground state, 4 runs (4 atoms, 18 k-points): from 6 s (102 bands, 100 eV screening cutoff) to 26 min (1,405 bands, 600 eV screening cutoff) on 4 vCPUs (Intel Xeon), summing to 38 min.", "Our DFT code, r²SCAN single point with band energies (4 atoms, 320 k-points, bands at 26 k-points): 3 s on 4 vCPUs (Intel Xeon)."]}}